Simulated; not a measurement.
{"material": "Cu(111) on Sc-ended ScB₂(11−21) (aluminium diboride structure)", "family": "metal films on borides", "design": {"metal": "Cu(111)", "substrate": "ScB2(11-21):Sc"}, "interface": "Cu(111) on Sc-ended ScB₂(11−21) (aluminium diboride structure)", "metal_structure": "fcc", "model": "A clean film on a clean face, at 0 K. It is strained to a common cell with at least six of its atoms to a layer, and never to a smaller one or a multiple of that, even where the two lattices match, so it usually meets the face at many different sites. The work of adhesion is the work to part them, or twice the metal's surface energy if that is less. The contact angle follows from it by the Young–Dupré equation.", "method": "r²SCAN+rVV10 with PAW at 450 eV, in the DFT code. The learned potential PET-MAD searched for the face's reconstruction and the film's placing, and DFT relaxed the lowest that it found, with the ceramic's lower half held and the film's outer layers rigid. There is no dipole correction. Each material's crystal and surface energy, and an insulator's band edges, were calculated once beforehand, and aren't among this design's timed runs.", "check_against_measurements": {"summary": "The work of adhesion was compared with published wetting, mostly read at second hand (Samsonov 1973, Passerone 2006 and 2007, and others). Nearly all is of liquid drops, whose works were divided by 0.78, the median ratio of the liquids' measured tensions to the calculated surface energies. On 18 pairs, changes were 1.21 J/m² off, against 1.36 for predicting none. All 18 were calculated to wet fully, though 13 were measured at over 90°, perhaps on oxidised faces. Each value is then twice the metal's surface energy, whatever the substrate. With one disputed pair, Cu on TiB₂, the method is no better than predicting no change. The height is unchecked. Those pairs are all on TiB₂, ZrB₂ and HfB₂, so the other borides are unchecked, as are films of Sb, Bi and compounds.", "properties": {"work of adhesion": {"bar": "missed, with an error in a change of 1.21 J/m² where at most 0.45 was allowed, and 55% of signs right where 80% were needed", "least_change_taken_as_resolved": "1.3 J/m²"}}}, "warnings": ["This face's ending names its highest atoms, or an ionic crystal's highest cation, which needn't make up its whole outer plane."], "caution": "Some of these results are doubtful; see the notes after them.", "work_of_adhesion_J_per_m2": 2.48, "work_to_part_J_per_m2": 2.48, "work_to_part_before_sides_relax_J_per_m2": 3.48, "work_to_part_by_PET_MAD_J_per_m2": 2.1, "given_back_as_sides_relax_J_per_m2": {"film": 0.96, "ceramic": 0.04}, "contact_angle_degrees": 70, "metal_surface_energy_J_per_m2": 1.85, "ceramic_surface_energy_mean_of_both_faces_J_per_m2": 3.21, "first_layer_above_highest_ceramic_atom_angstrom": 1.82, "first_layer_to_nearest_ceramic_atom": {"Cu–B": {"least_angstrom": 2.05, "mean_angstrom": 2.95, "film_atoms": 12, "film_atoms_near_the_least": 4, "near_means_within_angstrom": 0.35}, "Cu–Sc": {"least_angstrom": 2.5, "mean_angstrom": 2.73, "film_atoms": 12, "film_atoms_near_the_least": 9, "near_means_within_angstrom": 0.35}}, "in_the_top_angstrom_of_a_cell_of_the_bare_face": "1 Sc and 2 B", "area_angstrom2": 62.8, "film_principal_strains": [0.0187, -0.0637], "angle_as_laid_between_film_shortest_in_plane_bond_and_face_shortest_repeat_degrees": 0.0, "k_mesh": [5, 2, 1], "crystals": ["ScB₂ is indexed in P6/mmm, with a = 3.139 Å, c = 3.518 Å, as DFT relaxed it. It started from the Crystallography Open Database's entry 1510831, which PET-MAD relaxed first."], "structure_relaxed_by_PET_MAD": {"cell_angstrom": [[4.715, 0.0, 0.0], [0.023, 13.328, 0.0], [0.0, 0.0, 26.969]], "elements": ["B", "B", "B", "B", "B", "B", "Sc", "Sc", "Sc", "B", "B", "B", "B", "B", "B", "Sc", "Sc", "Sc", "B", "B", "B", "B", "B", "B", "Sc", "Sc", "Sc", "B", "B", "B", "B", "B", "B", "Sc", "Sc", "Sc", "B", "B", "B", "B", "B", "B", "Sc", "Sc", "Sc", "B", "B", "B", "B", "B", "B", "Sc", "Sc", "Sc", "Cu", "Cu", "Cu", "Cu", "Cu", "Cu", "Cu", "Cu", "Cu", "Cu", "Cu", "Cu", "Cu", "Cu", "Cu", "Cu", "Cu", "Cu", "Cu", "Cu", "Cu", "Cu", "Cu", "Cu", "Cu", "Cu", "Cu", "Cu", "Cu", "Cu", "Cu", "Cu", "Cu", "Cu", "Cu", "Cu", "Cu", "Cu", "Cu", "Cu", "Cu", "Cu", "Cu", "Cu", "Cu", "Cu", "Cu", "Cu"], "positions_angstrom": [[3.6, 0.154, 5.5], [0.465, 4.597, 5.5], [2.044, 9.039, 5.5], [1.35, 3.343, 5.5], [2.93, 7.785, 5.5], [4.509, 12.228, 5.5], [1.134, 0.801, 5.827], [2.713, 5.244, 5.827], [4.293, 9.686, 5.827], [2.354, 2.756, 6.68], [3.934, 7.199, 6.68], [0.798, 11.642, 6.68], [3.385, 1.297, 6.68], [0.249, 5.739, 6.68], [1.829, 10.182, 6.68], [4.678, 3.302, 7.423], [1.542, 7.745, 7.423], [3.122, 12.187, 7.423], [4.462, 0.918, 8.109], [1.327, 5.36, 8.109], [2.906, 9.803, 8.109], [2.359, 3.898, 8.108], [3.938, 8.341, 8.108], [0.803, 12.783, 8.108], [2.09, 1.475, 8.812], [3.67, 5.918, 8.812], [0.534, 10.36, 8.812], [3.401, 3.502, 9.565], [0.261, 7.945, 9.549], [1.849, 12.387, 9.537], [4.438, 2.035, 9.554], [1.301, 6.475, 9.548], [2.881, 10.915, 9.539], [1.044, 4.072, 10.244], [2.619, 8.512, 10.24], [4.21, 12.956, 10.227], [0.768, 1.65, 10.989], [2.334, 6.097, 10.988], [3.914, 10.524, 10.977], [1.815, 0.169, 10.976], [3.383, 4.598, 11.009], [0.247, 9.048, 10.98], [3.124, 2.194, 11.809], [4.681, 6.641, 11.756], [1.561, 11.086, 11.724], [4.487, 4.205, 12.395], [1.324, 8.665, 12.367], [2.923, 13.069, 12.282], [0.752, 2.808, 12.284], [2.301, 7.263, 12.305], [3.887, 11.69, 12.274], [0.544, 0.299, 13.077], [2.103, 4.853, 13.082], [3.688, 9.24, 13.086], [3.57, 7.497, 15.248], [5.94, 7.459, 14.184], [3.758, 10.042, 15.469], [2.904, 12.101, 14.192], [6.096, 9.959, 14.36], [5.26, 12.038, 15.306], [3.893, 14.285, 15.237], [2.757, 16.508, 15.195], [6.304, 14.328, 15.367], [5.088, 16.256, 14.298], [4.408, 5.29, 14.546], [6.725, 5.526, 15.504], [2.653, 6.542, 17.465], [5.019, 6.466, 17.071], [3.831, 8.65, 17.41], [2.545, 10.866, 17.316], [6.181, 8.667, 16.488], [4.954, 10.824, 17.408], [3.779, 13.028, 17.268], [2.66, 15.308, 17.376], [6.138, 13.077, 17.387], [4.993, 15.372, 17.204], [3.827, 17.632, 17.108], [6.176, 17.509, 17.372], [2.619, 5.048, 19.413], [4.976, 5.048, 19.413], [3.801, 7.27, 19.413], [2.626, 9.491, 19.413], [6.159, 7.27, 19.413], [4.984, 9.491, 19.413], [3.809, 11.712, 19.413], [2.634, 13.933, 19.413], [6.166, 11.712, 19.413], [4.992, 13.933, 19.413], [3.817, 16.155, 19.413], [6.174, 16.155, 19.413], [2.624, 8.01, 21.469], [4.981, 8.01, 21.469], [3.806, 10.231, 21.469], [2.632, 12.453, 21.469], [6.164, 10.231, 21.469], [4.989, 12.453, 21.469], [3.814, 14.674, 21.469], [2.639, 16.895, 21.469], [6.172, 14.674, 21.469], [4.997, 16.895, 21.469], [3.799, 5.789, 21.469], [6.156, 5.789, 21.469]]}, "structure_relaxed_by_DFT": {"cell_angstrom": [[4.715, 0.0, 0.0], [0.023, 13.328, 0.0], [0.0, 0.0, 26.969]], "elements": ["B", "B", "B", "B", "B", "B", "Sc", "Sc", "Sc", "B", "B", "B", "B", "B", "B", "Sc", "Sc", "Sc", "B", "B", "B", "B", "B", "B", "Sc", "Sc", "Sc", "B", "B", "B", "B", "B", "B", "Sc", "Sc", "Sc", "B", "B", "B", "B", "B", "B", "Sc", "Sc", "Sc", "B", "B", "B", "B", "B", "B", "Sc", "Sc", "Sc", "Cu", "Cu", "Cu", "Cu", "Cu", "Cu", "Cu", "Cu", "Cu", "Cu", "Cu", "Cu", "Cu", "Cu", "Cu", "Cu", "Cu", "Cu", "Cu", "Cu", "Cu", "Cu", "Cu", "Cu", "Cu", "Cu", "Cu", "Cu", "Cu", "Cu", "Cu", "Cu", "Cu", "Cu", "Cu", "Cu", "Cu", "Cu", "Cu", "Cu", "Cu", "Cu", "Cu", "Cu", "Cu", "Cu", "Cu", "Cu"], "positions_angstrom": [[3.6, 0.154, 5.5], [0.465, 4.597, 5.5], [2.044, 9.039, 5.5], [1.35, 3.343, 5.5], [2.93, 7.785, 5.5], [4.509, 12.228, 5.5], [1.134, 0.801, 5.827], [2.713, 5.244, 5.827], [4.293, 9.686, 5.827], [2.354, 2.756, 6.68], [3.934, 7.199, 6.68], [0.798, 11.642, 6.68], [3.385, 1.297, 6.68], [0.249, 5.739, 6.68], [1.829, 10.182, 6.68], [4.678, 3.302, 7.423], [1.542, 7.745, 7.423], [3.122, 12.187, 7.423], [4.462, 0.918, 8.109], [1.327, 5.36, 8.109], [2.906, 9.803, 8.109], [2.359, 3.898, 8.108], [3.938, 8.341, 8.108], [0.803, 12.783, 8.108], [2.09, 1.475, 8.812], [3.67, 5.918, 8.812], [0.534, 10.36, 8.812], [3.392, 3.504, 9.547], [0.256, 7.945, 9.535], [1.837, 12.391, 9.52], [4.431, 2.028, 9.536], [1.294, 6.466, 9.533], [2.875, 10.908, 9.522], [1.038, 4.069, 10.248], [2.616, 8.508, 10.245], [4.202, 12.957, 10.23], [0.767, 1.653, 10.975], [2.335, 6.1, 10.984], [3.919, 10.519, 10.968], [1.801, 0.177, 10.965], [3.38, 4.608, 11.006], [0.245, 9.055, 10.978], [3.119, 2.202, 11.806], [4.685, 6.649, 11.751], [1.564, 11.096, 11.714], [4.486, 4.23, 12.362], [1.319, 8.69, 12.34], [2.918, 13.075, 12.25], [0.748, 2.814, 12.259], [2.295, 7.275, 12.285], [3.882, 11.699, 12.236], [0.545, 0.32, 13.058], [2.108, 4.859, 13.067], [3.7, 9.262, 13.066], [3.615, 7.504, 15.205], [5.972, 7.466, 14.161], [3.747, 10.054, 15.438], [2.907, 12.12, 14.16], [6.109, 9.952, 14.359], [5.256, 12.051, 15.26], [3.913, 14.299, 15.235], [2.774, 16.529, 15.19], [6.323, 14.331, 15.332], [5.111, 16.245, 14.275], [4.417, 5.272, 14.53], [6.734, 5.55, 15.474], [2.678, 6.546, 17.421], [5.038, 6.462, 17.046], [3.861, 8.651, 17.36], [2.584, 10.871, 17.286], [6.218, 8.651, 16.469], [4.992, 10.821, 17.351], [3.813, 13.032, 17.244], [2.675, 15.304, 17.336], [6.172, 13.068, 17.335], [5.013, 15.374, 17.186], [3.848, 17.626, 17.101], [6.199, 17.514, 17.313], [2.621, 5.042, 19.358], [4.979, 5.042, 19.358], [3.804, 7.264, 19.358], [2.629, 9.485, 19.358], [6.161, 7.264, 19.358], [4.986, 9.485, 19.358], [3.812, 11.706, 19.358], [2.637, 13.927, 19.358], [6.169, 11.706, 19.358], [4.994, 13.927, 19.358], [3.819, 16.149, 19.358], [6.177, 16.149, 19.358], [2.626, 8.004, 21.414], [4.984, 8.004, 21.414], [3.809, 10.225, 21.414], [2.634, 12.446, 21.414], [6.166, 10.225, 21.414], [4.992, 12.446, 21.414], [3.817, 14.668, 21.414], [2.642, 16.889, 21.414], [6.174, 14.668, 21.414], [4.999, 16.889, 21.414], [3.801, 5.783, 21.414], [6.159, 5.783, 21.414]]}, "notes_on_the_results": {"warnings": ["The first layer has been pulled out of shape. For 1 of its 12 Cu, the nearest atom of the film's other layers is 3.34 Å away, against 2.48 Å as it was laid. Parting the film just behind that layer wasn't calculated."]}, "run_times": ["search of a film's placings with PET-MAD (102 atoms): 122 s on 16 vCPUs (AMD EPYC).", "r²SCAN+rVV10 relaxation of a slab, 6 runs (48 to 102 atoms): 30 to 706 s each on 16 vCPUs (AMD EPYC, Intel Xeon)."]}